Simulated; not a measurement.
{"formula": "BSeF", "space_group": "P2_1/m", "property": "relaxed structure and formation energy", "method": {"name": "r²SCAN+rVV10", "program": "dft", "known_error": "On crystals of molecules or chains in our tests, it missed measured formation enthalpies by 0.07 eV per atom and volumes by 3% on average; but in 131 F-rich crystals, r²SCAN+rVV10, mostly without a U, made every volume smaller than the measured one, by 6% on average. Its competing phases and elements may have used any of our builds. Put on one zero, their energies agreed within 0.13 meV per atom in nine of ten, but about one magnetic run in fifty ended in another state."}, "notes": ["A learned potential took the relaxation's first steps, and DFT finished it. No distortion of lower symmetry was looked for, except any that an order of spins or orbitals brings, so the crystal may be unstable against one.", "The hull is built from a list of measured and predicted phases of these elements, in the same method. Most of those were relaxed by a learned potential and then loosely by DFT, which in a few left the potential's cell as it was.", "Our list of phases has no other structure of this formula, so none was compared.", "The gap in r²SCAN+rVV10 is typically 20 to 30% too narrow, by our tests."], "structure": {"cell": {"a": 5.364, "b": 3.268, "c": 6.211, "beta": 113.66}, "sites": [["B", "2e", 0.0224, 0.25, 0.3314], ["Se", "2e", 0.2379, 0.25, 0.7073], ["F", "2e", 0.1719, 0.25, 0.2037]], "relaxed_in": "r²SCAN+rVV10", "before_relaxation": {"source": "a calculated one from the Alexandria database", "space_group": "P2_1/m", "cell": {"a": 5.881, "b": 3.293, "c": 6.682, "beta": 114.61}, "sites": [["B", "2e", 0.0459, 0.25, 0.3561], ["Se", "2e", 0.2009, 0.25, 0.7101], ["F", "2e", 0.2073, 0.25, 0.2593]]}}, "values": {"formation_energy_eV_per_atom": -1.358, "energy_above_hull_meV_per_atom": 91, "cohesive_energy_eV_per_atom": 4.66, "band_gap_eV": 2.35, "gap_is_direct": false, "least_direct_gap_eV": 2.49, "density_g_per_cm3": 3.62, "volume_Å3_per_atom": 16.62, "magnetic_order": "none", "dimensions_of_bonding": 1, "is_polar": false, "nearest_neighbours_Å": {"B–F": 1.34, "B–Se": 2.1}, "neighbours": {"B": "1 F at 1.34 Å and 3 Se (2 at 2.10 and 1 at 2.15 Å)", "Se": "3 B (2 at 2.10 and 1 at 2.15 Å)", "F": "1 B at 1.34 Å"}, "lowest_mixture_of_other_formulas": [{"formula": "BF3", "space_group": "P2_1/c", "share_of_atoms": 0.444, "formation_energy_eV_per_atom": -3.015, "structure_is_from": "the Materials Project"}, {"formula": "BSe2", "space_group": "P2_1/c", "share_of_atoms": 0.333, "formation_energy_eV_per_atom": -0.17, "structure_is_from": "the Materials Project"}, {"formula": "BSe", "space_group": "C2/m", "share_of_atoms": 0.222, "formation_energy_eV_per_atom": -0.238, "structure_is_from": "our own calculations"}], "energy_above_that_mixture_meV_per_atom": 91}, "notes_on_the_results": {"notes": ["Through its 3 Se and 1 F, B shares edges with 2 B, and corners with 2 B (B–Se–B 102°).", "The strongest bonds, judged by their lengths, form chains, and the shortest contact between those is F–F at 2.95 Å.", "The formation energy is relative to α-rhombohedral B, trigonal Se and F₂ molecules.", "No moments survive from a start with parallel spins.", "The band gap is indirect, from a point near k = (0, 0.07, 0) to the zone-boundary point k = (0.5, 0, 0). The least direct gap lies at a point near k = (0.46, 0, −0.55). Here k is in the reciprocal axes of the conventional cell."]}, "run_times": {"relaxation_and_ground_state": ["The learned potential PET-MAD, first guess at the structure, which DFT may not use (6 atoms): 16 s on 4 vCPUs (Intel Xeon).", "r²SCAN+rVV10 single point (6 atoms, 96 k-points, spin-polarised): 20 s on 4 vCPUs (Intel Xeon).", "r²SCAN+rVV10 relaxation (6 atoms, 96 k-points, 13 steps): 22 s on 4 vCPUs (Intel Xeon).", "r²SCAN+rVV10 relaxation (6 atoms, 360 k-points, 6 steps): 12 s on 16 vCPUs (Intel Xeon).", "r²SCAN+rVV10 single point with band energies, 2 runs (6 atoms, 96 k-points): 6 s (bands at 29 k-points) and 13 s (bands at 185 k-points) on 4 vCPUs (Intel Xeon).", "Together these used 8.3 vCPU-minutes."]}}